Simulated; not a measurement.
{"material": "NiSi₂ on F-terminated diamond(111)", "family": "contacts to diamond", "design": {"semiconductor": "diamond", "face": "(111)", "contact": "NiSi2", "termination": "F"}, "name": "NiSi₂ on F-terminated diamond(111)", "semiconductor": "diamond", "semiconductor_face": "(111)", "contact": "NiSi2", "contact_structure": "fluorite type", "contact_space_group": "Fm-3m", "spin": "none, so any magnetic order is left out", "terminating_element": "F", "segregated_element": null, "method": "Periodic cells of alternating semiconductor and contact, each with two interfaces and its own orientation of the contact, which takes the strain. The learned potential PET-MAD chose each cell's endings and arrangement. Our DFT code then relaxed all but the semiconductor's middle in r²SCAN (PAW, 480 eV). A barrier joins r²SCAN's Fermi level to the bulk's HSE06 band edges through the electrostatic potential in that middle, with spin–orbit coupling in the valence edge. It and the interface energy are means of the cell's two interfaces. The interface energy is against the bulk semiconductor and the strained contact, whose strain energy is the learned potential's, at the chemical potentials given, which are in the middle of any range that is left free, and against the pure element for any added atoms. That with no reservoir has each cell at the potentials that favour it least, of those that the two crystals allow. A relaxation has settled once its forces are under 0.12 eV/Å and the next step promises under 0.03 eV, or once they are under 0.35 eV/Å and two steps have gained under 0.03 eV.", "check_against_measurements": {"summary": "This method failed its comparison with measurements on such contacts. Against published hole barriers of 38 contacts on bare or terminated diamond, it was 0.62 eV off (root mean square), and 0.31 eV too high on average. The difference between two contacts or terminations was 0.66 eV off, which ties with the 0.67 eV of predicting none. Compounds and interface energies are unchecked. That comparison came before terminated faces were made to keep their order, and a rerun of most of those cases was no better. The calculated gap is 5.30 eV, against a measured 5.47 (as quoted by Baumann and Nemanich, Journal of Applied Physics 83, 2072, 1998). So these values are this method's, and aren't known to be a real contact's.", "properties": {}}, "notes": ["the interface energy includes the added atoms' binding, against their own gas or crystal, so it can be negative", "every interface is clean and at 0 K; the search lets the outer 3 to 4 Å of each crystal mix, which for a reactive metal can take up most or all of the contact, as that may be only 11 Å thick", "the search is short and can miss the lowest arrangement, and the barriers have no image lowering or band bending", "the k-mesh is shifted to leave out the zone's centre, so states at a band's very edge aren't sampled; a negative barrier means that the Fermi level lies in the band, and its size is rough", "VASP supplied the band edges' small steps from the k-mesh to the true extrema, and the spin–orbit shift", "each face has one terminating atom for each of its outer atoms, and the search favoured arrangements that keep that layer on it under the contact"], "electron_barrier_eV": 1.26, "hole_barrier_eV": 4.04, "hse06_band_gap_eV": 5.3, "interface_energy_J_per_m2": -4.6, "interface_energy_with_no_reservoir_J_per_m2": -4.6, "values_are": "means over the cells", "cells_without_a_result": 0, "barrier_standard_error_eV": 0.13, "barrier_standard_error_is": "from the 0.23 eV by which such a contact's cells usually scatter", "chemical_potentials_against_the_elements_eV": {"C": 0.0, "Ni": -0.53, "Si": -0.26}, "cells": [{"contact_face": "(111)", "contact_strains_percent": [-0.8, -0.8], "area_angstrom2": 49.4, "formula": "C180F18Ni20Si40", "electron_barrier_eV": 1.2, "hole_barrier_eV": 4.1, "interface_energy_J_per_m2": -4.61, "k_mesh": [4, 4, 1], "largest_force_eV_per_angstrom": 0.103, "relaxation_settled": true, "thickest_mixed_layer_angstrom": 0.0, "contact_atoms": 60, "contact_atoms_over_3.6_angstrom_from_the_semiconductors": 60, "structure_from_the_learned_potential": {"lattice_angstrom": [[7.553, 0.0, 0.0], [-3.777, 6.541, 0.0], [-0.316, 0.651, 42.235]], "species": ["Si", "Si", "Si", "Si", "Si", "Si", "Si", "Si", "Ni", "Ni", "Ni", "Ni", "Si", "Si", "Si", "Si", "F", "F", "F", "F", "F", "F", "F", "F", "F", "C", "C", "C", "C", "C", "C", "C", "C", "C", "C", "C", "C", "C", "C", "C", "C", "C", "C", "C", "C", "C", "C", "C", "C", "C", "C", "C", "C", "C", "C", "C", "C", "C", "C", "C", "C", "C", "C", "C", "C", "C", "C", "C", "C", "C", "C", "C", "C", "C", "C", "C", "C", "C", "C", "C", "C", "C", "C", "C", "C", "C", "C", "C", "C", "C", "C", "C", "C", "C", "C", "C", "C", "C", "C", "C", "C", "C", "C", "C", "C", "C", "C", "C", "C", "C", "C", "C", "C", "C", "C", "C", "C", "C", "C", "C", "C", "C", "C", "C", "C", "C", "C", "C", "C", "C", "C", "C", "C", "C", "C", "C", "C", "C", "C", "C", "C", "C", "C", "C", "C", "C", "C", "C", "C", "C", "C", "C", "C", "C", "C", "C", "C", "C", "C", "C", "C", "C", "C", "C", "C", "C", "C", "C", "C", "C", "C", "C", "C", "C", "C", "C", "C", "C", "C", "C", "C", "C", "C", "C", "C", "C", "C", "C", "C", "C", "C", "C", "C", "C", "C", "C", "C", "C", "C", "C", "C", "C", "C", "C", "C", "F", "F", "F", "F", "F", "F", "F", "F", "F", "Si", "Si", "Si", "Si", "Ni", "Ni", "Ni", "Ni", "Si", "Si", "Si", "Si", "Si", "Si", "Si", "Si", "Ni", "Ni", "Ni", "Ni", "Si", "Si", "Si", "Si", "Si", "Si", "Si", "Si", "Ni", "Ni", "Ni", "Ni", "Si", "Si", "Si", "Si", "Si", "Si", "Si", "Si", "Ni", "Ni", "Ni", "Ni"], "cartesian_positions_angstrom": [[4.425, 1.121, -18.27], [0.649, 1.121, -18.27], [-1.24, 4.392, -18.27], [2.537, 4.392, -18.268], [2.537, 6.568, -16.701], [4.425, 3.299, -16.701], [-1.239, 6.569, -16.701], [0.649, 3.299, -16.701], [4.426, 1.116, -15.984], [0.65, 1.116, -15.984], [-1.239, 4.387, -15.984], [2.538, 4.387, -15.978], [2.539, 2.21, -15.219], [0.65, 5.481, -15.22], [4.427, 5.481, -15.22], [6.316, 2.21, -15.218], [5.037, 0.003, -11.879], [2.528, 0.001, -11.888], [2.524, 4.354, -11.891], [3.779, 2.178, -11.892], [1.27, 2.185, -11.88], [5.045, 4.363, -11.887], [-1.248, 2.189, -11.894], [3.788, 6.54, -11.88], [0.007, 4.362, -11.893], [5.038, -0.001, -10.509], [2.523, 4.362, -10.523], [2.519, 0.004, -10.515], [3.783, 2.182, -10.524], [1.266, 2.183, -10.511], [-2.513, 4.36, -10.516], [6.298, 2.181, -10.519], [0.008, -0.003, -10.51], [0.007, 4.361, -10.518], [1.267, 5.085, -10.014], [5.039, 2.907, -10.016], [3.78, 0.731, -10.017], [0.005, 2.908, -10.018], [3.78, 5.083, -10.016], [6.299, 0.726, -10.023], [2.529, 2.912, -10.02], [1.263, 0.73, -10.01], [-1.252, 5.089, -10.02], [1.266, 5.088, -8.47], [0.007, 2.906, -8.476], [6.302, 0.727, -8.48], [5.039, 2.906, -8.474], [3.782, 0.73, -8.472], [3.783, 5.088, -8.472], [1.266, 0.728, -8.466], [-1.253, 5.088, -8.475], [2.524, 2.908, -8.476], [0.006, 5.816, -7.96], [-1.252, 3.634, -7.962], [-2.51, 5.814, -7.959], [5.045, 1.452, -7.96], [0.006, 1.453, -7.959], [2.525, 5.816, -7.96], [3.782, 3.634, -7.958], [1.266, 3.632, -7.959], [2.525, 1.457, -7.954], [0.003, 1.454, -6.42], [5.044, 1.453, -6.42], [-1.253, 3.633, -6.42], [-2.509, 5.816, -6.419], [2.522, 5.814, -6.422], [-0.0, 5.814, -6.418], [3.781, 3.635, -6.419], [1.262, 3.636, -6.419], [2.521, 1.45, -6.415], [7.558, -0.002, -5.904], [5.038, -0.002, -5.906], [3.781, 2.179, -5.911], [5.039, 4.361, -5.906], [6.299, 2.181, -5.902], [2.523, 4.361, -5.902], [0.004, 4.362, -5.905], [-1.254, 6.542, -5.898], [1.264, 2.18, -5.908], [0.002, 0.001, -4.366], [-1.259, 2.179, -4.368], [5.036, 0.0, -4.366], [2.522, 4.359, -4.363], [0.003, 4.359, -4.367], [2.517, 0.001, -4.364], [3.778, 2.182, -4.37], [-2.517, 4.358, -4.368], [1.262, 2.178, -4.37], [5.037, 2.905, -3.852], [3.78, 5.088, -3.851], [6.296, 0.728, -3.85], [0.002, 2.904, -3.854], [-1.257, 5.087, -3.856], [1.261, 0.727, -3.851], [2.52, 2.905, -3.853], [1.263, 5.086, -3.854], [3.776, 0.729, -3.856], [5.036, 2.907, -2.313], [3.777, 5.088, -2.313], [6.294, 0.727, -2.313], [0.0, 2.907, -2.313], [-1.259, 5.088, -2.313], [1.259, 0.727, -2.313], [2.518, 2.907, -2.313], [1.259, 5.088, -2.313], [3.777, 0.727, -2.313], [-1.259, 3.634, -1.799], [-2.518, 5.814, -1.799], [0.0, 1.454, -1.799], [1.259, 3.634, -1.799], [0.0, 5.814, -1.799], [2.518, 1.454, -1.799], [3.777, 3.634, -1.799], [2.518, 5.814, -1.799], [5.036, 1.454, -1.799], [-1.259, 3.634, -0.257], [-2.518, 5.814, -0.257], [0.0, 1.454, -0.257], [1.259, 3.634, -0.257], [0.0, 5.814, -0.257], [2.518, 1.454, -0.257], [3.777, 3.634, -0.257], [2.518, 5.814, -0.257], [5.036, 1.454, -0.257], [0.0, 4.361, 0.257], [-1.259, 6.541, 0.257], [1.259, 2.18, 0.257], [2.518, 4.361, 0.257], [1.259, 6.541, 0.257], [3.777, 2.18, 0.257], [5.036, 4.361, 0.257], [0.0, 0.0, 0.257], [-1.259, 2.18, 0.257], [0.0, 4.361, 1.799], [-1.259, 6.541, 1.799], [1.259, 2.18, 1.799], [2.518, 4.361, 1.799], [1.259, 6.541, 1.799], [3.777, 2.18, 1.799], [5.036, 4.361, 1.799], [0.0, 0.0, 1.799], [-1.259, 2.18, 1.799], [1.259, 5.088, 2.313], [3.777, 0.727, 2.313], [2.518, 2.907, 2.313], [3.777, 5.088, 2.313], [6.294, 0.727, 2.313], [5.036, 2.907, 2.313], [-1.259, 5.088, 2.313], [1.259, 0.727, 2.313], [0.0, 2.907, 2.313], [1.26, 5.088, 3.85], [3.777, 0.726, 3.855], [2.516, 2.906, 3.855], [3.774, 5.086, 3.85], [6.295, 0.727, 3.854], [5.035, 2.907, 3.853], [-1.259, 5.085, 3.851], [1.259, 0.729, 3.854], [0.001, 2.906, 3.855], [2.519, 1.451, 4.369], [-1.259, 3.634, 4.364], [-0.001, 5.813, 4.366], [-2.518, 5.815, 4.365], [0.002, 1.452, 4.367], [1.259, 3.636, 4.367], [3.776, 3.632, 4.367], [5.035, 1.452, 4.365], [2.517, 5.814, 4.369], [2.513, 1.452, 5.908], [-2.521, 5.816, 5.907], [-0.002, 1.454, 5.907], [-1.262, 3.634, 5.905], [1.256, 3.636, 5.905], [-0.004, 5.815, 5.906], [2.515, 5.815, 5.903], [3.772, 3.634, 5.903], [5.032, 1.455, 5.903], [-2.522, 4.361, 6.417], [-0.003, 4.36, 6.42], [2.516, 4.361, 6.419], [1.256, 6.54, 6.419], [1.256, 2.183, 6.422], [-0.004, 0.0, 6.418], [2.516, -0.002, 6.422], [3.772, 2.181, 6.418], [-1.261, 2.182, 6.416], [-2.523, 4.36, 7.965], [2.514, 4.361, 7.963], [-0.01, 0.003, 7.965], [-0.009, 4.364, 7.965], [-1.266, 2.183, 7.963], [5.032, -0.001, 7.963], [1.249, 2.18, 7.966], [3.765, 2.185, 7.961], [-1.265, 6.543, 7.966], [2.507, 2.909, 8.466], [6.286, 0.734, 8.467], [3.773, 5.092, 8.462], [1.253, 5.087, 8.463], [-1.266, 5.093, 8.471], [3.772, 0.731, 8.458], [-0.008, 2.911, 8.465], [1.252, 0.727, 8.466], [5.026, 2.908, 8.462], [6.288, 0.737, 9.839], [2.51, 2.905, 9.84], [3.772, 5.09, 9.832], [1.257, 5.094, 9.834], [-0.02, 2.912, 9.836], [3.767, 0.729, 9.831], [-1.269, 5.093, 9.845], [5.026, 2.904, 9.836], [1.266, 0.732, 9.836], [0.331, 6.139, 13.085], [2.218, 2.869, 13.086], [-3.446, 6.141, 13.085], [-1.556, 2.868, 13.087], [5.995, 0.689, 13.841], [2.218, 0.689, 13.844], [4.106, 3.96, 13.846], [0.33, 3.96, 13.847], [4.107, 1.779, 14.565], [-1.559, 5.051, 14.565], [2.218, 5.051, 14.566], [0.329, 1.779, 14.566], [5.994, 0.685, 16.135], [4.106, 3.956, 16.137], [2.218, 0.685, 16.136], [0.329, 3.956, 16.138], [2.217, 5.047, 16.949], [4.106, 1.775, 16.949], [-1.559, 5.046, 16.949], [0.329, 1.775, 16.949], [-1.558, 2.866, 17.715], [-3.447, 6.136, 17.715], [2.218, 2.866, 17.714], [0.33, 6.136, 17.715], [2.219, 5.044, 19.265], [4.107, 1.773, 19.265], [-1.558, 5.044, 19.265], [0.331, 1.773, 19.265], [0.33, 6.134, 20.052], [2.218, 2.863, 20.052], [-3.446, 6.134, 20.053], [-1.558, 2.863, 20.052], [4.108, 3.953, 20.838], [5.996, 0.683, 20.838], [0.331, 3.953, 20.838], [2.219, 0.683, 20.837], [0.332, 6.132, 22.388], [2.22, 2.862, 22.388], [-3.445, 6.132, 22.388], [-1.556, 2.862, 22.388], [2.22, 0.681, 23.155], [0.332, 3.952, 23.155], [5.996, 0.681, 23.155], [4.108, 3.952, 23.155]]}, "structure_relaxed_in_r2scan": {"lattice_angstrom": [[7.553, 0.0, 0.0], [-3.777, 6.541, 0.0], [-0.386, 0.687, 42.398]], "species": ["Si", "Si", "Si", "Si", "Si", "Si", "Si", "Si", "Ni", "Ni", "Ni", "Ni", "Si", "Si", "Si", "Si", "F", "F", "F", "F", "F", "F", "F", "F", "F", "C", "C", "C", "C", "C", "C", "C", "C", "C", "C", "C", "C", "C", "C", "C", "C", "C", "C", "C", "C", "C", "C", "C", "C", "C", "C", "C", "C", "C", "C", "C", "C", "C", "C", "C", "C", "C", "C", "C", "C", "C", "C", "C", "C", "C", "C", "C", "C", "C", "C", "C", "C", "C", "C", "C", "C", "C", "C", "C", "C", "C", "C", "C", "C", "C", "C", "C", "C", "C", "C", "C", "C", "C", "C", "C", "C", "C", "C", "C", "C", "C", "C", "C", "C", "C", "C", "C", "C", "C", "C", "C", "C", "C", "C", "C", "C", "C", "C", "C", "C", "C", "C", "C", "C", "C", "C", "C", "C", "C", "C", "C", "C", "C", "C", "C", "C", "C", "C", "C", "C", "C", "C", "C", "C", "C", "C", "C", "C", "C", "C", "C", "C", "C", "C", "C", "C", "C", "C", "C", "C", "C", "C", "C", "C", "C", "C", "C", "C", "C", "C", "C", "C", "C", "C", "C", "C", "C", "C", "C", "C", "C", "C", "C", "C", "C", "C", "C", "C", "C", "C", "C", "C", "C", "C", "C", "C", "C", "C", "C", "C", "F", "F", "F", "F", "F", "F", "F", "F", "F", "Si", "Si", "Si", "Si", "Ni", "Ni", "Ni", "Ni", "Si", "Si", "Si", "Si", "Si", "Si", "Si", "Si", "Ni", "Ni", "Ni", "Ni", "Si", "Si", "Si", "Si", "Si", "Si", "Si", "Si", "Ni", "Ni", "Ni", "Ni", "Si", "Si", "Si", "Si", "Si", "Si", "Si", "Si", "Ni", "Ni", "Ni", "Ni"], "cartesian_positions_angstrom": [[4.423, 1.129, -18.324], [0.646, 1.129, -18.324], [-1.242, 4.399, -18.324], [2.534, 4.399, -18.323], [2.53, 6.582, -16.764], [4.418, 3.312, -16.764], [-1.246, 6.583, -16.764], [0.642, 3.312, -16.764], [4.418, 1.131, -16.04], [0.642, 1.132, -16.041], [-1.246, 4.402, -16.041], [2.53, 4.402, -16.039], [2.543, 2.214, -15.317], [0.655, 5.485, -15.317], [4.432, 5.485, -15.318], [6.32, 2.214, -15.32], [5.033, 0.004, -11.89], [2.519, -0.003, -11.89], [2.516, 4.356, -11.893], [3.78, 2.183, -11.892], [1.26, 2.186, -11.888], [5.033, 4.363, -11.891], [-1.262, 2.174, -11.888], [3.777, 6.542, -11.889], [0.005, 4.362, -11.89], [5.035, 0.001, -10.529], [2.517, 4.36, -10.532], [2.517, -0.002, -10.529], [3.779, 2.181, -10.531], [1.259, 2.182, -10.528], [-2.519, 4.362, -10.53], [6.293, 2.179, -10.527], [0.001, -0.0, -10.528], [0.002, 4.36, -10.53], [1.26, 5.089, -10.027], [5.036, 2.91, -10.026], [3.775, 0.728, -10.028], [-0.002, 2.907, -10.026], [3.774, 5.087, -10.026], [6.295, 0.726, -10.025], [2.52, 2.907, -10.028], [1.259, 0.728, -10.026], [-1.258, 5.086, -10.027], [1.258, 5.087, -8.48], [0.0, 2.908, -8.479], [6.294, 0.727, -8.478], [5.035, 2.907, -8.479], [3.776, 0.726, -8.481], [3.776, 5.088, -8.479], [1.259, 0.727, -8.479], [-1.259, 5.088, -8.48], [2.517, 2.907, -8.481], [-0.0, 5.814, -7.965], [-1.259, 3.634, -7.966], [-2.518, 5.814, -7.966], [5.034, 1.453, -7.965], [-0.0, 1.454, -7.966], [2.517, 5.815, -7.966], [3.776, 3.634, -7.966], [1.259, 3.634, -7.964], [2.518, 1.453, -7.966], [0.001, 1.454, -6.424], [5.036, 1.454, -6.423], [-1.259, 3.633, -6.425], [-2.517, 5.815, -6.424], [2.518, 5.814, -6.424], [0.0, 5.814, -6.424], [3.776, 3.634, -6.424], [1.26, 3.634, -6.423], [2.517, 1.453, -6.424], [7.553, 0.0, -5.91], [5.035, -0.0, -5.91], [3.776, 2.18, -5.911], [5.036, 4.361, -5.911], [6.295, 2.18, -5.91], [2.518, 4.361, -5.909], [-0.0, 4.36, -5.91], [-1.258, 6.541, -5.909], [1.259, 2.18, -5.909], [0.001, -0.0, -4.369], [-1.258, 2.18, -4.368], [5.036, 0.0, -4.368], [2.518, 4.36, -4.368], [-0.0, 4.361, -4.368], [2.519, -0.0, -4.368], [3.778, 2.18, -4.37], [-2.518, 4.361, -4.369], [1.259, 2.18, -4.367], [5.036, 2.908, -3.854], [3.777, 5.088, -3.854], [6.295, 0.727, -3.855], [-0.0, 2.908, -3.854], [-1.259, 5.087, -3.854], [1.259, 0.726, -3.854], [2.519, 2.907, -3.854], [1.259, 5.088, -3.854], [3.777, 0.727, -3.854], [5.036, 2.907, -2.313], [3.777, 5.088, -2.313], [6.294, 0.727, -2.313], [0.0, 2.907, -2.313], [-1.259, 5.088, -2.313], [1.259, 0.727, -2.313], [2.518, 2.907, -2.313], [1.259, 5.088, -2.313], [3.777, 0.727, -2.313], [-1.259, 3.634, -1.799], [-2.518, 5.814, -1.799], [0.0, 1.454, -1.799], [1.259, 3.634, -1.799], [0.0, 5.814, -1.799], [2.518, 1.454, -1.799], [3.777, 3.634, -1.799], [2.518, 5.814, -1.799], [5.036, 1.454, -1.799], [-1.259, 3.634, -0.257], [-2.518, 5.814, -0.257], [0.0, 1.454, -0.257], [1.259, 3.634, -0.257], [0.0, 5.814, -0.257], [2.518, 1.454, -0.257], [3.777, 3.634, -0.257], [2.518, 5.814, -0.257], [5.036, 1.454, -0.257], [0.0, 4.361, 0.257], [-1.259, 6.541, 0.257], [1.259, 2.18, 0.257], [2.518, 4.361, 0.257], [1.259, 6.541, 0.257], [3.777, 2.18, 0.257], [5.036, 4.361, 0.257], [0.0, 0.0, 0.257], [-1.259, 2.18, 0.257], [0.0, 4.361, 1.799], [-1.259, 6.541, 1.799], [1.259, 2.18, 1.799], [2.518, 4.361, 1.799], [1.259, 6.541, 1.799], [3.777, 2.18, 1.799], [5.036, 4.361, 1.799], [0.0, 0.0, 1.799], [-1.259, 2.18, 1.799], [1.259, 5.088, 2.313], [3.777, 0.727, 2.313], [2.518, 2.907, 2.313], [3.777, 5.088, 2.313], [6.294, 0.727, 2.313], [5.036, 2.907, 2.313], [-1.259, 5.088, 2.313], [1.259, 0.727, 2.313], [0.0, 2.907, 2.313], [1.259, 5.088, 3.854], [3.776, 0.727, 3.854], [2.517, 2.907, 3.854], [3.776, 5.088, 3.854], [6.294, 0.727, 3.854], [5.035, 2.907, 3.854], [-1.26, 5.088, 3.854], [1.259, 0.727, 3.854], [-0.001, 2.907, 3.854], [2.517, 1.454, 4.368], [-1.259, 3.634, 4.368], [-0.001, 5.814, 4.367], [-2.519, 5.815, 4.368], [-0.0, 1.454, 4.368], [1.258, 3.634, 4.367], [3.776, 3.634, 4.367], [5.035, 1.454, 4.368], [2.518, 5.815, 4.368], [2.518, 1.454, 5.909], [-2.516, 5.814, 5.909], [-0.0, 1.453, 5.909], [-1.259, 3.635, 5.909], [1.26, 3.634, 5.908], [-0.001, 5.813, 5.908], [2.517, 5.816, 5.909], [3.776, 3.633, 5.909], [5.037, 1.454, 5.909], [-2.518, 4.361, 6.423], [0.0, 4.36, 6.423], [2.518, 4.362, 6.422], [1.257, 6.541, 6.423], [1.258, 2.18, 6.422], [0.0, -0.001, 6.423], [2.518, 0.0, 6.423], [3.777, 2.18, 6.423], [-1.258, 2.181, 6.424], [-2.516, 4.36, 7.97], [2.519, 4.362, 7.968], [0.001, -0.003, 7.969], [0.0, 4.36, 7.97], [-1.258, 2.183, 7.97], [5.037, -0.001, 7.97], [1.259, 2.179, 7.969], [3.777, 2.178, 7.968], [-1.258, 6.543, 7.97], [2.518, 2.908, 8.467], [6.296, 0.728, 8.47], [3.778, 5.086, 8.473], [1.259, 5.086, 8.472], [-1.258, 5.089, 8.472], [3.779, 0.726, 8.474], [0.002, 2.907, 8.474], [1.258, 0.726, 8.473], [5.035, 2.906, 8.472], [6.293, 0.729, 9.83], [2.516, 2.909, 9.828], [3.78, 5.086, 9.834], [1.26, 5.083, 9.833], [0.005, 2.909, 9.835], [3.781, 0.728, 9.834], [-1.26, 5.092, 9.832], [5.034, 2.904, 9.834], [1.26, 0.723, 9.833], [0.351, 6.124, 13.183], [2.239, 2.853, 13.186], [-3.425, 6.124, 13.183], [-1.537, 2.854, 13.184], [6.028, 0.666, 13.904], [2.252, 0.666, 13.905], [4.14, 3.936, 13.905], [0.363, 3.937, 13.905], [4.141, 1.755, 14.628], [-1.524, 5.026, 14.628], [2.252, 5.027, 14.628], [0.364, 1.755, 14.628], [6.028, 0.666, 16.187], [4.139, 3.937, 16.187], [2.251, 0.666, 16.188], [0.362, 3.937, 16.188], [2.244, 5.031, 16.993], [4.133, 1.76, 16.993], [-1.532, 5.031, 16.993], [0.356, 1.76, 16.993], [-1.539, 2.854, 17.796], [-3.427, 6.125, 17.796], [2.238, 2.854, 17.795], [0.35, 6.125, 17.795], [2.213, 5.049, 19.326], [4.102, 1.778, 19.326], [-1.564, 5.049, 19.326], [0.325, 1.778, 19.326], [0.312, 6.146, 20.129], [2.201, 2.875, 20.129], [-3.464, 6.146, 20.13], [-1.576, 2.875, 20.13], [4.076, 3.973, 20.933], [5.965, 0.702, 20.933], [0.3, 3.973, 20.933], [2.188, 0.702, 20.933], [0.274, 6.168, 22.464], [2.162, 2.898, 22.464], [-3.503, 6.168, 22.464], [-1.614, 2.898, 22.464], [2.156, 0.721, 23.267], [0.268, 3.991, 23.267], [5.933, 0.721, 23.267], [4.044, 3.991, 23.267]]}}, {"contact_face": "(111)", "contact_strains_percent": [1.0, 1.0], "area_angstrom2": 38.4, "formula": "C154F14Ni15Si30", "electron_barrier_eV": 1.28, "hole_barrier_eV": 4.01, "interface_energy_J_per_m2": -4.6, "k_mesh": [6, 6, 1], "largest_force_eV_per_angstrom": 0.174, "relaxation_settled": true, "thickest_mixed_layer_angstrom": 0.0, "contact_atoms": 45, "contact_atoms_over_3.6_angstrom_from_the_semiconductors": 45, "structure_from_the_learned_potential": {"lattice_angstrom": [[-1.259, 6.541, 0.0], [-5.035, -4.361, 0.0], [-1.443, 2.001, 44.045]], "species": ["Si", "Si", "Si", "Si", "Si", "Si", "Ni", "Ni", "Ni", "Si", "Si", "Si", "F", "F", "F", "F", "F", "F", "F", "C", "C", "C", "C", "C", "C", "C", "C", "C", "C", "C", "C", "C", "C", "C", "C", "C", "C", "C", "C", "C", "C", "C", "C", "C", "C", "C", "C", "C", "C", "C", "C", "C", "C", "C", "C", "C", "C", "C", "C", "C", "C", "C", "C", "C", "C", "C", "C", "C", "C", "C", "C", "C", "C", "C", "C", "C", "C", "C", "C", "C", "C", "C", "C", "C", "C", "C", "C", "C", "C", "C", "C", "C", "C", "C", "C", "C", "C", "C", "C", "C", "C", "C", "C", "C", "C", "C", "C", "C", "C", "C", "C", "C", "C", "C", "C", "C", "C", "C", "C", "C", "C", "C", "C", "C", "C", "C", "C", "C", "C", "C", "C", "C", "C", "C", "C", "C", "C", "C", "C", "C", "C", "C", "C", "C", "C", "C", "C", "C", "C", "C", "C", "C", "C", "C", "C", "C", "C", "C", "C", "C", "C", "C", "C", "C", "C", "C", "C", "C", "C", "C", "C", "C", "C", "F", "F", "F", "F", "F", "F", "F", "Si", "Si", "Si", "Ni", "Ni", "Ni", "Si", "Si", "Si", "Si", "Si", "Si", "Ni", "Ni", "Ni", "Si", "Si", "Si", "Si", "Si", "Si", "Ni", "Ni", "Ni", "Si", "Si", "Si", "Si", "Si", "Si", "Ni", "Ni", "Ni"], "cartesian_positions_angstrom": [[-4.637, -3.44, -18.182], [-3.378, 0.194, -18.179], [-2.119, 3.828, -18.178], [-5.478, 0.924, -16.58], [-1.701, 1.652, -16.58], [-2.959, -1.981, -16.58], [-4.636, -3.436, -15.904], [-3.379, 0.199, -15.899], [-2.12, 3.831, -15.898], [-1.279, -0.526, -15.161], [-5.056, -1.255, -15.161], [-3.798, 2.379, -15.157], [-3.78, -2.176, -11.886], [-5.035, -0.002, -11.887], [-2.522, 4.366, -11.89], [-1.259, 6.537, -11.888], [-1.26, 2.173, -11.891], [-2.526, 0.005, -11.889], [-3.782, 2.182, -11.891], [-3.784, -2.178, -10.519], [-2.524, 4.361, -10.52], [-1.264, 2.18, -10.521], [-5.042, -0.002, -10.52], [-6.3, 2.177, -10.52], [-2.524, -0.004, -10.518], [-3.785, 2.178, -10.519], [-2.526, 2.904, -10.022], [-2.524, -1.457, -10.016], [-1.267, 5.085, -10.018], [-5.042, -1.453, -10.019], [-3.784, 0.723, -10.022], [-5.044, 2.908, -10.022], [-1.265, 0.725, -10.019], [-1.262, 5.086, -8.477], [-3.782, 0.727, -8.479], [-2.524, -1.454, -8.477], [-5.044, 2.907, -8.479], [-1.261, 0.723, -8.479], [-2.52, 2.907, -8.478], [-5.039, -1.456, -8.478], [-3.784, 3.633, -7.962], [-3.785, -0.727, -7.962], [-2.521, 1.45, -7.96], [-1.262, -0.729, -7.964], [-5.042, -2.907, -7.964], [-1.26, 3.634, -7.963], [-5.042, 1.452, -7.964], [-1.263, -0.724, -6.421], [-1.26, 3.633, -6.421], [-5.04, -2.906, -6.423], [-3.78, 3.631, -6.419], [-2.521, 1.454, -6.417], [-3.779, -0.726, -6.421], [-5.039, 1.452, -6.423], [-1.263, 2.181, -5.908], [-5.038, -0.001, -5.907], [-3.78, -2.18, -5.906], [-0.001, -0.0, -5.912], [-2.519, 4.361, -5.912], [-2.522, 0.0, -5.909], [-3.782, 2.178, -5.908], [-5.038, -0.002, -4.367], [-3.781, -2.178, -4.365], [-0.001, -0.002, -4.374], [-3.779, 2.179, -4.368], [-1.259, 2.181, -4.368], [-2.519, -0.001, -4.369], [-2.519, 4.361, -4.368], [-5.038, -1.452, -3.853], [-1.259, 5.088, -3.858], [-3.779, 0.725, -3.855], [-5.039, 2.909, -3.859], [-1.258, 0.723, -3.855], [-2.52, 2.904, -3.853], [-2.521, -1.455, -3.853], [-5.036, -1.454, -2.313], [-1.259, 5.088, -2.313], [-3.777, 0.727, -2.313], [-5.036, 2.907, -2.313], [-1.259, 0.727, -2.313], [-2.518, 2.907, -2.313], [-2.518, -1.454, -2.313], [-3.777, -0.727, -1.799], [-5.036, 1.454, -1.799], [-2.518, 1.454, -1.799], [-3.777, 3.634, -1.799], [-5.036, -2.907, -1.799], [-1.259, 3.634, -1.799], [-1.259, -0.727, -1.799], [-3.777, -0.727, -0.257], [-5.036, 1.454, -0.257], [-2.518, 1.454, -0.257], [-3.777, 3.634, -0.257], [-5.036, -2.907, -0.257], [-1.259, 3.634, -0.257], [-1.259, -0.727, -0.257], [-2.518, 0.0, 0.257], [-3.777, 2.18, 0.257], [-1.259, 2.18, 0.257], [-2.518, 4.361, 0.257], [-3.777, -2.18, 0.257], [-5.036, 0.0, 0.257], [-1.259, 6.541, 0.257], [-2.518, 0.0, 1.799], [-3.777, 2.18, 1.799], [-1.259, 2.18, 1.799], [-2.518, 4.361, 1.799], [-3.777, -2.18, 1.799], [-5.036, 0.0, 1.799], [-1.259, 6.541, 1.799], [-1.259, 0.727, 2.313], [-2.518, 2.907, 2.313], [-5.036, -1.454, 2.313], [-1.259, 5.088, 2.313], [-2.518, -1.454, 2.313], [-3.777, 0.727, 2.313], [-5.036, 2.907, 2.313], [-1.26, 0.726, 3.854], [-2.518, 2.905, 3.856], [-5.037, -1.451, 3.855], [-1.259, 5.086, 3.853], [-2.516, -1.459, 3.853], [-3.774, 0.723, 3.855], [-5.036, 2.903, 3.855], [-1.258, -0.728, 4.364], [-2.518, 1.452, 4.366], [-5.035, -2.907, 4.362], [-5.035, 1.449, 4.363], [-3.778, 3.63, 4.364], [-3.774, -0.731, 4.365], [-1.261, 3.633, 4.364], [-2.518, 1.452, 5.909], [-1.261, 3.634, 5.904], [-5.036, -2.907, 5.904], [-3.775, -0.732, 5.907], [-1.262, -0.732, 5.904], [-5.037, 1.452, 5.905], [-3.777, 3.631, 5.904], [-5.035, -0.003, 6.413], [-1.258, 2.182, 6.414], [-6.299, 2.178, 6.41], [-2.52, 4.359, 6.416], [-3.778, 2.179, 6.419], [-3.776, -2.185, 6.42], [-2.516, -0.004, 6.415], [-6.297, 2.177, 7.954], [-2.519, 4.355, 7.957], [-1.259, 2.176, 7.954], [-5.038, -0.002, 7.956], [-3.776, -2.183, 7.96], [-3.777, 2.178, 7.96], [-2.518, -0.004, 7.957], [-1.262, 5.085, 8.468], [-5.036, -1.457, 8.469], [-5.037, 2.904, 8.468], [-1.26, 0.725, 8.471], [-2.517, -1.457, 8.471], [-2.517, 2.903, 8.47], [-3.776, 0.723, 8.472], [-1.258, 5.086, 10.01], [-5.039, -1.456, 10.01], [-2.514, 2.901, 10.012], [-5.037, 2.905, 10.009], [-1.259, 0.724, 10.012], [-2.516, -1.456, 10.012], [-3.777, 0.722, 10.014], [-2.518, 1.448, 10.511], [-5.036, 1.451, 10.508], [-5.035, -2.909, 10.507], [-1.258, -0.729, 10.512], [-1.259, 3.633, 10.51], [-3.778, -0.733, 10.508], [-3.776, 3.629, 10.502], [-5.027, -2.916, 11.876], [-1.256, -0.73, 11.88], [-5.03, 1.446, 11.875], [-3.779, -0.735, 11.876], [-1.257, 3.631, 11.879], [-2.514, 1.448, 11.881], [-3.776, 3.63, 11.868], [-2.731, 1.476, 15.145], [-1.472, 5.11, 15.147], [-3.99, -2.156, 15.146], [-3.152, 3.655, 15.878], [-0.635, 0.749, 15.881], [-4.41, 0.022, 15.883], [-4.83, 2.202, 16.565], [-1.053, 2.929, 16.565], [-2.311, -0.707, 16.566], [-3.147, 3.653, 18.164], [-0.629, 0.746, 18.165], [-4.406, 0.019, 18.166], [-1.05, 2.926, 18.949], [-4.826, 2.199, 18.949], [-2.308, -0.709, 18.949], [-2.728, 1.471, 19.686], [-1.468, 5.105, 19.686], [-3.987, -2.163, 19.686], [-1.047, 2.924, 21.264], [-4.824, 2.198, 21.264], [-2.306, -0.71, 21.264], [-2.726, 1.47, 22.016], [-1.467, 5.104, 22.016], [-3.985, -2.164, 22.016], [-4.404, 0.016, 22.765], [-3.145, 3.65, 22.765], [-0.627, 0.742, 22.765], [-2.724, 1.471, 24.344], [-1.465, 5.104, 24.344], [-3.983, -2.164, 24.344], [-4.402, 0.016, 25.083], [-3.144, 3.65, 25.083], [-0.626, 0.742, 25.083]]}, "structure_relaxed_in_r2scan": {"lattice_angstrom": [[-1.259, 6.541, 0.0], [-5.035, -4.361, 0.0], [-1.562, 2.027, 44.106]], "species": ["Si", "Si", "Si", "Si", "Si", "Si", "Ni", "Ni", "Ni", "Si", "Si", "Si", "F", "F", "F", "F", "F", "F", "F", "C", "C", "C", "C", "C", "C", "C", "C", "C", "C", "C", "C", "C", "C", "C", "C", "C", "C", "C", "C", "C", "C", "C", "C", "C", "C", "C", "C", "C", "C", "C", "C", "C", "C", "C", "C", "C", "C", "C", "C", "C", "C", "C", "C", "C", "C", "C", "C", "C", "C", "C", "C", "C", "C", "C", "C", "C", "C", "C", "C", "C", "C", "C", "C", "C", "C", "C", "C", "C", "C", "C", "C", "C", "C", "C", "C", "C", "C", "C", "C", "C", "C", "C", "C", "C", "C", "C", "C", "C", "C", "C", "C", "C", "C", "C", "C", "C", "C", "C", "C", "C", "C", "C", "C", "C", "C", "C", "C", "C", "C", "C", "C", "C", "C", "C", "C", "C", "C", "C", "C", "C", "C", "C", "C", "C", "C", "C", "C", "C", "C", "C", "C", "C", "C", "C", "C", "C", "C", "C", "C", "C", "C", "C", "C", "C", "C", "C", "C", "C", "C", "C", "C", "C", "C", "F", "F", "F", "F", "F", "F", "F", "Si", "Si", "Si", "Ni", "Ni", "Ni", "Si", "Si", "Si", "Si", "Si", "Si", "Ni", "Ni", "Ni", "Si", "Si", "Si", "Si", "Si", "Si", "Ni", "Ni", "Ni", "Si", "Si", "Si", "Si", "Si", "Si", "Ni", "Ni", "Ni"], "cartesian_positions_angstrom": [[-4.576, -3.445, -18.203], [-3.317, 0.189, -18.203], [-2.058, 3.824, -18.203], [-5.498, 0.947, -16.604], [-1.722, 1.673, -16.604], [-2.981, -1.961, -16.604], [-4.665, -3.413, -15.915], [-3.406, 0.221, -15.915], [-2.147, 3.856, -15.916], [-1.301, -0.508, -15.233], [-5.078, -1.235, -15.237], [-3.818, 2.4, -15.239], [-3.776, -2.182, -11.889], [-5.042, -0.004, -11.886], [-2.518, 4.354, -11.885], [-1.263, 6.543, -11.883], [-1.266, 2.185, -11.884], [-2.521, -0.003, -11.882], [-3.775, 2.18, -11.881], [-3.776, -2.181, -10.527], [-2.52, 4.359, -10.524], [-1.261, 2.183, -10.523], [-5.035, -0.001, -10.525], [-6.295, 2.181, -10.524], [-2.517, 0.001, -10.523], [-3.777, 2.18, -10.521], [-2.52, 2.906, -10.02], [-2.518, -1.452, -10.024], [-1.26, 5.087, -10.022], [-5.034, -1.455, -10.023], [-3.776, 0.727, -10.023], [-5.034, 2.907, -10.021], [-1.258, 0.729, -10.021], [-1.259, 5.087, -8.474], [-3.777, 0.728, -8.477], [-2.518, -1.455, -8.477], [-5.036, 2.906, -8.474], [-1.262, 0.726, -8.476], [-2.523, 2.908, -8.475], [-5.037, -1.454, -8.475], [-3.78, 3.635, -7.962], [-3.776, -0.726, -7.963], [-2.518, 1.455, -7.964], [-1.258, -0.728, -7.962], [-5.037, -2.909, -7.964], [-1.262, 3.633, -7.962], [-5.035, 1.452, -7.964], [-1.26, -0.728, -6.419], [-1.262, 3.633, -6.421], [-5.037, -2.906, -6.421], [-3.777, 3.635, -6.424], [-2.516, 1.452, -6.423], [-3.776, -0.726, -6.422], [-5.036, 1.455, -6.423], [-1.26, 2.182, -5.908], [-5.037, -0.002, -5.908], [-3.775, -2.18, -5.908], [0.0, 0.001, -5.905], [-2.519, 4.359, -5.908], [-2.518, -0.0, -5.909], [-3.774, 2.182, -5.908], [-5.035, 0.001, -4.366], [-3.776, -2.182, -4.367], [-0.0, -0.0, -4.365], [-3.776, 2.182, -4.366], [-1.26, 2.181, -4.366], [-2.519, 0.0, -4.368], [-2.518, 4.361, -4.367], [-5.032, -1.453, -3.856], [-1.257, 5.089, -3.854], [-3.777, 0.728, -3.852], [-5.036, 2.908, -3.854], [-1.257, 0.726, -3.853], [-2.518, 2.908, -3.85], [-2.519, -1.454, -3.853], [-5.036, -1.454, -2.313], [-1.259, 5.088, -2.313], [-3.777, 0.727, -2.313], [-5.036, 2.907, -2.313], [-1.259, 0.727, -2.313], [-2.518, 2.907, -2.313], [-2.518, -1.454, -2.313], [-3.777, -0.727, -1.799], [-5.036, 1.454, -1.799], [-2.518, 1.454, -1.799], [-3.777, 3.634, -1.799], [-5.036, -2.907, -1.799], [-1.259, 3.634, -1.799], [-1.259, -0.727, -1.799], [-3.777, -0.727, -0.257], [-5.036, 1.454, -0.257], [-2.518, 1.454, -0.257], [-3.777, 3.634, -0.257], [-5.036, -2.907, -0.257], [-1.259, 3.634, -0.257], [-1.259, -0.727, -0.257], [-2.518, 0.0, 0.257], [-3.777, 2.18, 0.257], [-1.259, 2.18, 0.257], [-2.518, 4.361, 0.257], [-3.777, -2.18, 0.257], [-5.036, 0.0, 0.257], [-1.259, 6.541, 0.257], [-2.518, 0.0, 1.799], [-3.777, 2.18, 1.799], [-1.259, 2.18, 1.799], [-2.518, 4.361, 1.799], [-3.777, -2.18, 1.799], [-5.036, 0.0, 1.799], [-1.259, 6.541, 1.799], [-1.259, 0.727, 2.313], [-2.518, 2.907, 2.313], [-5.036, -1.454, 2.313], [-1.259, 5.088, 2.313], [-2.518, -1.454, 2.313], [-3.777, 0.727, 2.313], [-5.036, 2.907, 2.313], [-1.259, 0.73, 3.852], [-2.518, 2.909, 3.854], [-5.035, -1.453, 3.853], [-1.258, 5.088, 3.853], [-2.52, -1.454, 3.852], [-3.776, 0.728, 3.853], [-5.036, 2.908, 3.853], [-1.259, -0.726, 4.367], [-2.517, 1.454, 4.365], [-5.034, -2.907, 4.368], [-5.034, 1.454, 4.368], [-3.777, 3.634, 4.368], [-3.777, -0.726, 4.368], [-1.258, 3.634, 4.366], [-2.518, 1.455, 5.906], [-1.258, 3.635, 5.907], [-5.036, -2.906, 5.908], [-3.777, -0.725, 5.908], [-1.258, -0.725, 5.908], [-5.036, 1.454, 5.908], [-3.777, 3.635, 5.908], [-5.034, 0.001, 6.423], [-1.258, 2.181, 6.421], [-6.293, 2.182, 6.422], [-2.517, 4.363, 6.422], [-3.776, 2.18, 6.421], [-3.777, -2.18, 6.422], [-2.516, 0.001, 6.42], [-6.293, 2.18, 7.964], [-2.517, 4.363, 7.964], [-1.259, 2.181, 7.961], [-5.036, 0.001, 7.962], [-3.776, -2.18, 7.962], [-3.776, 2.181, 7.962], [-2.518, 0.001, 7.96], [-1.257, 5.088, 8.478], [-5.035, -1.454, 8.478], [-5.034, 2.907, 8.477], [-1.259, 0.727, 8.476], [-2.518, -1.453, 8.478], [-2.517, 2.908, 8.476], [-3.777, 0.727, 8.477], [-1.258, 5.089, 10.024], [-5.033, -1.454, 10.025], [-2.518, 2.906, 10.023], [-5.034, 2.908, 10.024], [-1.257, 0.729, 10.023], [-2.516, -1.452, 10.025], [-3.777, 0.726, 10.023], [-2.518, 1.452, 10.524], [-5.033, 1.454, 10.53], [-5.034, -2.908, 10.528], [-1.258, -0.724, 10.528], [-1.257, 3.633, 10.528], [-3.775, -0.727, 10.528], [-3.775, 3.635, 10.531], [-5.034, -2.904, 11.888], [-1.26, -0.724, 11.888], [-5.037, 1.457, 11.891], [-3.775, -0.724, 11.886], [-1.261, 3.639, 11.89], [-2.52, 1.454, 11.882], [-3.777, 3.634, 11.892], [-2.668, 1.453, 15.224], [-1.409, 5.087, 15.217], [-3.925, -2.184, 15.223], [-3.078, 3.63, 15.896], [-0.561, 0.722, 15.895], [-4.339, -0.004, 15.894], [-4.762, 2.178, 16.583], [-0.985, 2.904, 16.582], [-2.245, -0.729, 16.582], [-3.154, 3.654, 18.182], [-0.636, 0.747, 18.182], [-4.413, 0.02, 18.181], [-1.052, 2.926, 18.938], [-4.829, 2.2, 18.938], [-2.312, -0.708, 18.938], [-2.725, 1.471, 19.721], [-1.466, 5.105, 19.721], [-3.984, -2.163, 19.721], [-1.076, 2.934, 21.264], [-4.852, 2.207, 21.264], [-2.334, -0.7, 21.264], [-2.751, 1.479, 22.04], [-1.492, 5.113, 22.041], [-4.01, -2.155, 22.041], [-4.427, 0.025, 22.818], [-3.168, 3.659, 22.817], [-0.65, 0.752, 22.818], [-2.784, 1.49, 24.361], [-1.525, 5.124, 24.361], [-4.043, -2.144, 24.361], [-4.459, 0.036, 25.144], [-3.2, 3.669, 25.144], [-0.682, 0.762, 25.144]]}}, {"contact_face": "(111)", "contact_strains_percent": [1.0, 1.0], "area_angstrom2": 38.4, "formula": "C140F14Ni15Si30", "electron_barrier_eV": 1.29, "hole_barrier_eV": 4.01, "interface_energy_J_per_m2": -4.6, "k_mesh": [6, 6, 1], "largest_force_eV_per_angstrom": 0.206, "relaxation_settled": true, "thickest_mixed_layer_angstrom": 0.0, "contact_atoms": 45, "contact_atoms_over_3.6_angstrom_from_the_semiconductors": 45, "structure_from_the_learned_potential": {"lattice_angstrom": [[-1.259, 6.541, 0.0], [-5.035, -4.361, 0.0], [2.119, -1.178, 42.008]], "species": ["Si", "Si", "Si", "Si", "Si", "Si", "Ni", "Ni", "Ni", "Si", "Si", "Si", "F", "F", "F", "F", "F", "F", "F", "C", "C", "C", "C", "C", "C", "C", "C", "C", "C", "C", "C", "C", "C", "C", "C", "C", "C", "C", "C", "C", "C", "C", "C", "C", "C", "C", "C", "C", "C", "C", "C", "C", "C", "C", "C", "C", "C", "C", "C", "C", "C", "C", "C", "C", "C", "C", "C", "C", "C", "C", "C", "C", "C", "C", "C", "C", "C", "C", "C", "C", "C", "C", "C", "C", "C", "C", "C", "C", "C", "C", "C", "C", "C", "C", "C", "C", "C", "C", "C", "C", "C", "C", "C", "C", "C", "C", "C", "C", "C", "C", "C", "C", "C", "C", "C", "C", "C", "C", "C", "C", "C", "C", "C", "C", "C", "C", "C", "C", "C", "C", "C", "C", "C", "C", "C", "C", "C", "C", "C", "C", "C", "C", "C", "C", "C", "C", "C", "C", "C", "C", "C", "C", "C", "C", "C", "C", "C", "C", "C", "F", "F", "F", "F", "F", "F", "F", "Si", "Si", "Si", "Ni", "Ni", "Ni", "Si", "Si", "Si", "Si", "Si", "Si", "Ni", "Ni", "Ni", "Si", "Si", "Si", "Si", "Si", "Si", "Ni", "Ni", "Ni", "Si", "Si", "Si", "Si", "Si", "Si", "Ni", "Ni", "Ni"], "cartesian_positions_angstrom": [[-3.082, 3.692, -18.192], [-0.565, 0.785, -18.193], [-4.342, 0.058, -18.191], [-2.242, -0.669, -16.593], [-4.76, 2.236, -16.593], [-0.985, 2.965, -16.592], [-3.083, 3.69, -15.912], [-0.563, 0.784, -15.915], [-4.34, 0.055, -15.91], [-3.919, -2.122, -15.168], [-2.66, 1.513, -15.175], [-1.403, 5.148, -15.172], [-2.52, 4.361, -11.884], [-1.255, 2.181, -11.883], [-2.511, -0.009, -11.889], [-5.024, -0.001, -11.88], [-3.777, 2.18, -11.887], [-6.287, 2.172, -11.878], [-3.762, -2.179, -11.889], [-2.514, -0.002, -10.517], [-1.258, 2.178, -10.513], [-2.514, 4.36, -10.513], [-3.776, 2.179, -10.515], [-5.031, -0.001, -10.513], [-6.292, 2.177, -10.51], [-3.774, -2.183, -10.516], [-2.516, -1.455, -10.013], [-2.516, 2.905, -10.011], [-1.254, 5.085, -10.012], [-5.034, -1.457, -10.014], [-1.256, 0.724, -10.013], [-3.773, 0.725, -10.016], [-5.034, 2.905, -10.012], [-2.516, 2.902, -8.467], [-1.257, 0.723, -8.471], [-2.514, -1.457, -8.471], [-5.033, -1.457, -8.47], [-1.255, 5.084, -8.47], [-3.772, 0.724, -8.474], [-5.032, 2.904, -8.47], [-3.774, 3.631, -7.955], [-2.515, 1.448, -7.958], [-1.257, 3.631, -7.957], [-5.032, -2.912, -7.955], [-1.255, -0.73, -7.959], [-5.031, 1.449, -7.956], [-3.772, -0.729, -7.96], [-3.775, 3.631, -6.416], [-2.516, 1.452, -6.419], [-5.031, 1.452, -6.416], [-5.032, -2.91, -6.416], [-1.256, 3.632, -6.418], [-3.774, -0.73, -6.421], [-1.256, -0.728, -6.421], [-3.773, 2.178, -5.902], [-3.773, -2.182, -5.904], [-1.256, 2.178, -5.906], [-2.515, -0.002, -5.905], [-5.032, -0.003, -5.905], [-6.291, 2.177, -5.904], [-2.516, 4.36, -5.905], [-3.775, -2.181, -4.364], [-3.775, 2.179, -4.362], [-1.258, 2.179, -4.364], [-2.516, -0.001, -4.363], [0.002, -0.0, -4.363], [-5.035, -0.001, -4.363], [-2.517, 4.36, -4.363], [-5.034, -1.456, -3.851], [-1.257, 5.087, -3.85], [-3.775, 0.725, -3.85], [-5.033, 2.907, -3.851], [-1.257, 0.725, -3.851], [-2.516, 2.906, -3.85], [-2.517, -1.455, -3.85], [-5.036, -1.454, -2.313], [-1.259, 5.088, -2.313], [-3.777, 0.727, -2.313], [-5.036, 2.907, -2.313], [-1.259, 0.727, -2.313], [-2.518, 2.907, -2.313], [-2.518, -1.454, -2.313], [-3.777, -0.727, -1.799], [-5.036, 1.454, -1.799], [-2.518, 1.454, -1.799], [-3.777, 3.634, -1.799], [-5.036, -2.907, -1.799], [-1.259, 3.634, -1.799], [-1.259, -0.727, -1.799], [-3.777, -0.727, -0.257], [-5.036, 1.454, -0.257], [-2.518, 1.454, -0.257], [-3.777, 3.634, -0.257], [-5.036, -2.907, -0.257], [-1.259, 3.634, -0.257], [-1.259, -0.727, -0.257], [-2.518, 0.0, 0.257], [-3.777, 2.18, 0.257], [-1.259, 2.18, 0.257], [-2.518, 4.361, 0.257], [-3.777, -2.18, 0.257], [-5.036, 0.0, 0.257], [-1.259, 6.541, 0.257], [-2.518, 0.0, 1.799], [-3.777, 2.18, 1.799], [-1.259, 2.18, 1.799], [-2.518, 4.361, 1.799], [-3.777, -2.18, 1.799], [-5.036, 0.0, 1.799], [-1.259, 6.541, 1.799], [-1.259, 0.727, 2.313], [-2.518, 2.907, 2.313], [-5.036, -1.454, 2.313], [-1.259, 5.088, 2.313], [-2.518, -1.454, 2.313], [-3.777, 0.727, 2.313], [-5.036, 2.907, 2.313], [-1.264, 0.724, 3.851], [-2.525, 2.905, 3.85], [-5.042, -1.457, 3.85], [-1.264, 5.085, 3.85], [-2.524, -1.456, 3.851], [-3.783, 0.724, 3.85], [-5.042, 2.906, 3.851], [-2.524, 1.45, 4.362], [-1.264, -0.73, 4.362], [-1.264, 3.632, 4.362], [-5.041, 1.452, 4.362], [-3.782, 3.632, 4.364], [-3.784, -0.729, 4.362], [-5.042, -2.909, 4.363], [-1.269, 3.63, 5.904], [-1.267, -0.731, 5.904], [-5.045, 1.452, 5.905], [-3.786, 3.63, 5.905], [-2.526, 1.45, 5.904], [-3.786, -0.732, 5.904], [-5.044, -2.912, 5.904], [-5.044, -0.004, 6.417], [-1.266, 2.176, 6.416], [-3.786, -2.185, 6.418], [-2.526, -0.004, 6.417], [-6.304, 2.177, 6.421], [-2.527, 4.357, 6.419], [-3.784, 2.177, 6.42], [-5.048, -0.004, 7.959], [-2.529, -0.006, 7.96], [-1.271, 2.176, 7.956], [-3.787, -2.185, 7.959], [-0.009, -0.003, 7.962], [-2.528, 4.355, 7.961], [-3.787, 2.176, 7.961], [-2.529, 2.902, 8.461], [-2.528, -1.461, 8.464], [-5.045, 2.904, 8.465], [-5.047, -1.46, 8.458], [-3.789, 0.723, 8.46], [-1.27, 5.085, 8.463], [-1.269, 0.722, 8.458], [-2.532, 2.902, 9.831], [-5.042, 2.901, 9.836], [-5.04, -1.461, 9.828], [-2.53, -1.463, 9.836], [-1.27, 5.086, 9.834], [-3.787, 0.724, 9.829], [-1.266, 0.717, 9.828], [-0.546, 0.344, 13.102], [-4.324, -0.383, 13.107], [-3.067, 3.25, 13.106], [-1.389, 4.705, 13.836], [-3.905, -2.562, 13.842], [-2.646, 1.073, 13.843], [-2.227, -1.108, 14.523], [-0.968, 2.525, 14.523], [-4.746, 1.797, 14.524], [-1.386, 4.698, 16.121], [-3.904, -2.57, 16.123], [-2.645, 1.064, 16.124], [-4.744, 1.792, 16.904], [-0.967, 2.52, 16.904], [-2.225, -1.115, 16.904], [-0.547, 0.338, 17.638], [-3.064, 3.245, 17.638], [-4.323, -0.389, 17.638], [-4.742, 1.789, 19.215], [-0.965, 2.516, 19.215], [-2.224, -1.119, 19.215], [-0.546, 0.336, 19.971], [-3.064, 3.243, 19.971], [-4.322, -0.391, 19.971], [-2.643, 1.062, 20.724], [-3.902, -2.572, 20.724], [-1.384, 4.696, 20.724], [-0.544, 0.334, 22.302], [-3.062, 3.241, 22.302], [-4.321, -0.393, 22.302], [-2.642, 1.061, 23.038], [-3.902, -2.572, 23.038], [-1.384, 4.695, 23.038]]}, "structure_relaxed_in_r2scan": {"lattice_angstrom": [[-1.259, 6.541, 0.0], [-5.035, -4.361, 0.0], [2.24, -1.224, 42.096]], "species": ["Si", "Si", "Si", "Si", "Si", "Si", "Ni", "Ni", "Ni", "Si", "Si", "Si", "F", "F", "F", "F", "F", "F", "F", "C", "C", "C", "C", "C", "C", "C", "C", "C", "C", "C", "C", "C", "C", "C", "C", "C", "C", "C", "C", "C", "C", "C", "C", "C", "C", "C", "C", "C", "C", "C", "C", "C", "C", "C", "C", "C", "C", "C", "C", "C", "C", "C", "C", "C", "C", "C", "C", "C", "C", "C", "C", "C", "C", "C", "C", "C", "C", "C", "C", "C", "C", "C", "C", "C", "C", "C", "C", "C", "C", "C", "C", "C", "C", "C", "C", "C", "C", "C", "C", "C", "C", "C", "C", "C", "C", "C", "C", "C", "C", "C", "C", "C", "C", "C", "C", "C", "C", "C", "C", "C", "C", "C", "C", "C", "C", "C", "C", "C", "C", "C", "C", "C", "C", "C", "C", "C", "C", "C", "C", "C", "C", "C", "C", "C", "C", "C", "C", "C", "C", "C", "C", "C", "C", "C", "C", "C", "C", "C", "C", "F", "F", "F", "F", "F", "F", "F", "Si", "Si", "Si", "Ni", "Ni", "Ni", "Si", "Si", "Si", "Si", "Si", "Si", "Ni", "Ni", "Ni", "Si", "Si", "Si", "Si", "Si", "Si", "Ni", "Ni", "Ni", "Si", "Si", "Si", "Si", "Si", "Si", "Ni", "Ni", "Ni"], "cartesian_positions_angstrom": [[-3.141, 3.717, -18.248], [-0.623, 0.81, -18.248], [-4.399, 0.082, -18.248], [-2.212, -0.675, -16.648], [-4.73, 2.23, -16.648], [-0.955, 2.959, -16.648], [-3.047, 3.683, -15.959], [-0.527, 0.777, -15.959], [-4.304, 0.048, -15.959], [-3.892, -2.129, -15.277], [-2.634, 1.505, -15.285], [-1.375, 5.139, -15.287], [-2.509, 4.352, -11.887], [-1.251, 2.184, -11.89], [-2.521, -0.008, -11.89], [-5.034, -0.005, -11.891], [-3.774, 2.189, -11.888], [-6.3, 2.189, -11.884], [-3.767, -2.174, -11.885], [-2.522, -0.001, -10.53], [-1.26, 2.182, -10.529], [-2.517, 4.361, -10.526], [-3.778, 2.184, -10.528], [-5.036, 0.007, -10.529], [-6.299, 2.183, -10.524], [-3.777, -2.18, -10.524], [-2.52, -1.453, -10.026], [-2.518, 2.909, -10.022], [-1.26, 5.09, -10.023], [-5.034, -1.45, -10.028], [-1.266, 0.728, -10.024], [-3.776, 0.731, -10.027], [-5.039, 2.908, -10.023], [-2.519, 2.908, -8.474], [-1.262, 0.727, -8.481], [-2.516, -1.452, -8.479], [-5.032, -1.45, -8.48], [-1.259, 5.09, -8.476], [-3.774, 0.728, -8.481], [-5.037, 2.907, -8.476], [-3.779, 3.636, -7.962], [-2.519, 1.455, -7.961], [-1.257, 3.634, -7.967], [-5.038, -2.905, -7.965], [-1.258, -0.725, -7.961], [-5.033, 1.453, -7.964], [-3.774, -0.724, -7.964], [-3.776, 3.635, -6.422], [-2.518, 1.451, -6.423], [-5.031, 1.451, -6.422], [-5.035, -2.908, -6.425], [-1.259, 3.633, -6.425], [-3.772, -0.728, -6.423], [-1.256, -0.725, -6.421], [-3.773, 2.182, -5.909], [-3.777, -2.182, -5.91], [-1.259, 2.178, -5.912], [-2.515, -0.0, -5.907], [-5.033, -0.004, -5.911], [-6.29, 2.181, -5.911], [-2.517, 4.361, -5.912], [-3.776, -2.184, -4.369], [-3.775, 2.18, -4.367], [-1.259, 2.182, -4.369], [-2.517, -0.003, -4.366], [0.003, -0.002, -4.369], [-5.034, -0.002, -4.368], [-2.515, 4.361, -4.369], [-5.033, -1.457, -3.853], [-1.257, 5.087, -3.852], [-3.775, 0.727, -3.852], [-5.034, 2.906, -3.852], [-1.256, 0.726, -3.854], [-2.517, 2.908, -3.852], [-2.517, -1.458, -3.853], [-5.036, -1.454, -2.313], [-1.259, 5.088, -2.313], [-3.777, 0.727, -2.313], [-5.036, 2.907, -2.313], [-1.259, 0.727, -2.313], [-2.518, 2.907, -2.313], [-2.518, -1.454, -2.313], [-3.777, -0.727, -1.799], [-5.036, 1.454, -1.799], [-2.518, 1.454, -1.799], [-3.777, 3.634, -1.799], [-5.036, -2.907, -1.799], [-1.259, 3.634, -1.799], [-1.259, -0.727, -1.799], [-3.777, -0.727, -0.257], [-5.036, 1.454, -0.257], [-2.518, 1.454, -0.257], [-3.777, 3.634, -0.257], [-5.036, -2.907, -0.257], [-1.259, 3.634, -0.257], [-1.259, -0.727, -0.257], [-2.518, 0.0, 0.257], [-3.777, 2.18, 0.257], [-1.259, 2.18, 0.257], [-2.518, 4.361, 0.257], [-3.777, -2.18, 0.257], [-5.036, 0.0, 0.257], [-1.259, 6.541, 0.257], [-2.518, 0.0, 1.799], [-3.777, 2.18, 1.799], [-1.259, 2.18, 1.799], [-2.518, 4.361, 1.799], [-3.777, -2.18, 1.799], [-5.036, 0.0, 1.799], [-1.259, 6.541, 1.799], [-1.259, 0.727, 2.313], [-2.518, 2.907, 2.313], [-5.036, -1.454, 2.313], [-1.259, 5.088, 2.313], [-2.518, -1.454, 2.313], [-3.777, 0.727, 2.313], [-5.036, 2.907, 2.313], [-1.258, 0.728, 3.853], [-2.519, 2.909, 3.853], [-5.037, -1.454, 3.851], [-1.258, 5.088, 3.853], [-2.517, -1.454, 3.853], [-3.777, 0.727, 3.854], [-5.037, 2.907, 3.852], [-2.518, 1.454, 4.365], [-1.258, -0.726, 4.368], [-1.259, 3.634, 4.368], [-5.035, 1.454, 4.368], [-3.779, 3.634, 4.368], [-3.778, -0.728, 4.364], [-5.036, -2.907, 4.366], [-1.26, 3.633, 5.909], [-1.259, -0.725, 5.91], [-5.036, 1.454, 5.909], [-3.78, 3.633, 5.909], [-2.519, 1.454, 5.908], [-3.776, -0.729, 5.907], [-5.035, -2.907, 5.908], [-5.035, -0.001, 6.421], [-1.259, 2.18, 6.42], [-3.778, -2.181, 6.426], [-2.52, 0.0, 6.421], [-6.294, 2.181, 6.424], [-2.52, 4.36, 6.42], [-3.777, 2.179, 6.423], [-5.038, -0.001, 7.967], [-2.52, -0.001, 7.967], [-1.259, 2.18, 7.967], [-3.778, -2.18, 7.971], [-0.001, 0.001, 7.968], [-2.521, 4.36, 7.966], [-3.779, 2.18, 7.969], [-2.519, 2.906, 8.468], [-2.518, -1.454, 8.469], [-5.036, 2.907, 8.474], [-5.038, -1.453, 8.47], [-3.78, 0.723, 8.47], [-1.261, 5.087, 8.469], [-1.261, 0.727, 8.468], [-2.515, 2.906, 9.831], [-5.031, 2.906, 9.835], [-5.036, -1.455, 9.831], [-2.508, -1.454, 9.829], [-1.258, 5.086, 9.829], [-3.78, 0.725, 9.83], [-1.259, 0.723, 9.827], [-0.62, 0.371, 13.16], [-4.398, -0.356, 13.163], [-3.139, 3.278, 13.163], [-1.47, 4.736, 13.836], [-3.987, -2.534, 13.837], [-2.727, 1.1, 13.835], [-2.305, -1.081, 14.525], [-1.045, 2.553, 14.525], [-4.821, 1.825, 14.525], [-1.389, 4.703, 16.125], [-3.906, -2.566, 16.125], [-2.647, 1.069, 16.125], [-4.747, 1.796, 16.881], [-0.971, 2.522, 16.881], [-2.23, -1.112, 16.881], [-0.555, 0.343, 17.666], [-3.073, 3.25, 17.666], [-4.332, -0.384, 17.666], [-4.716, 1.782, 19.209], [-0.94, 2.509, 19.209], [-2.198, -1.125, 19.209], [-0.521, 0.329, 19.986], [-3.039, 3.236, 19.986], [-4.298, -0.398, 19.986], [-2.62, 1.056, 20.764], [-3.878, -2.579, 20.764], [-1.361, 4.689, 20.764], [-0.48, 0.312, 22.308], [-2.997, 3.22, 22.308], [-4.256, -0.414, 22.308], [-2.58, 1.04, 23.091], [-3.839, -2.594, 23.091], [-1.321, 4.674, 23.091]]}}], "run_times": ["structure search with the learned potential PET-MAD, 3 runs (199 to 258 atoms): 1,605 to 1,988 s each on 16 vCPUs (AMD EPYC).", "r²SCAN relaxation in our DFT code, 3 runs (199 to 258 atoms): 155 to 381 s each on 16 vCPUs (AMD EPYC, Intel Xeon).", "r²SCAN single point in our DFT code, 3 runs (199 to 258 atoms): 1,008 to 1,686 s each on 16 vCPUs (AMD EPYC, Intel Xeon)."]}